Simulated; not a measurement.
{"formula": "C6H14Mo2N2O8S4Zn", "space_group": "P2_1", "property": "relaxed structure and formation energy", "method": {"name": "r²SCAN+rVV10", "program": "dft", "known_error": "On molecular and organic crystals with hydrogen in our tests, none with a Hubbard U, it put 14 formation energies 0.1 eV per atom below their measured enthalpies, and made volumes 5% too small, on average. Its competing phases and elements may have used any of our builds. Put on one zero, their energies agreed within 0.13 meV per atom in nine of ten, but about one magnetic run in fifty ended in another state."}, "notes": ["The hull is built from a list of measured and predicted phases of these elements, in the same method. Most of those were relaxed by a learned potential and then loosely by DFT, which in a few left the potential's cell as it was.", "In our tests the cohesive energies of 22 transition metals missed by 0.4 eV per atom on average, and a compound carries its elements' errors in proportion.", "The formation energy leaves out zero-point energy, which matters with so much hydrogen, and in our tests those of compounds rich in N–H bonds lay 0.06 to 0.19 eV per atom below their measured enthalpies.", "An organic compound can lie far above the hull and still keep, since its bonds change only over high barriers.", "The groups are judged by their atoms' distances, and leave out bonds to metals.", "A label such as N1 counts that element's sites, in the structure's order.", "Our list of phases has no other structure of this formula, so none was compared.", "The gap in r²SCAN+rVV10 is typically 20 to 30% too narrow, by our tests."], "structure": {"cell": {"a": 8.618, "b": 10.259, "c": 9.826, "beta": 108.42}, "sites": [["N", "2a", 0.0172, 0.0015, 0.4853], ["N", "2a", 0.1753, 0.1599, 0.9953], ["H", "2a", 0.0536, 0.4534, 0.7378], ["H", "2a", 0.0796, 0.5645, 0.5354], ["H", "2a", 0.1168, 0.0576, 0.4901], ["H", "2a", 0.1002, 0.0822, 0.992], ["H", "2a", 0.136, 0.7604, 0.3052], ["H", "2a", 0.1632, 0.1853, 0.8916], ["H", "2a", 0.2389, 0.9083, 0.3682], ["H", "2a", 0.3372, 0.3313, 0.4799], ["H", "2a", 0.3439, 0.1351, 0.6538], ["H", "2a", 0.3774, 0.0305, 0.0257], ["H", "2a", 0.4152, 0.7116, 0.8959], ["H", "2a", 0.4296, 0.1261, 0.5328], ["H", "2a", 0.4429, 0.2395, 0.9313], ["H", "2a", 0.4774, 0.4202, 0.581], ["Zn", "2a", 0.4653, 0.8904, 0.6582], ["Mo", "2a", 0.0571, 0.8885, 0.6927], ["Mo", "2a", 0.1124, 0.3304, 0.1116], ["C", "2a", 0.0102, 0.4066, 0.6327], ["C", "2a", 0.1356, 0.3091, 0.6164], ["C", "2a", 0.1512, 0.8381, 0.384], ["C", "2a", 0.3466, 0.122, 0.0678], ["C", "2a", 0.3705, 0.1107, 0.2273], ["C", "2a", 0.4567, 0.2306, 0.045], ["O", "2a", 0, 0.3995, 0.9555], ["O", "2a", 0.135, 0.2925, 0.4867], ["O", "2a", 0.2192, 0.9809, 0.7826], ["O", "2a", 0.2265, 0.2484, 0.7198], ["O", "2a", 0.2855, 0.1907, 0.2737], ["O", "2a", 0.3899, 0.0748, 0.5977], ["O", "2a", 0.4547, 0.3493, 0.5085], ["O", "2a", 0.4738, 0.0341, 0.3021], ["S", "2a", 0.0799, 0.7015, 0.8297], ["S", "2a", 0.1633, 0.5019, 0.2749], ["S", "2a", 0.229, 0.7646, 0.5641], ["S", "2a", 0.3957, 0.3882, 0.1018]], "relaxed_in": "r²SCAN+rVV10", "before_relaxation": {"source": "a measured one from the Crystallography Open Database", "space_group": "P2_1", "cell": {"a": 8.688, "b": 10.353, "c": 9.869, "beta": 108.2}, "sites": [["N", "2a", 0.0163, 0, 0.4859], ["N", "2a", 0.1744, 0.1622, 0.9962], ["H", "2a", 0.046, 0.4446, 0.7291], ["H", "2a", 0.0683, 0.556, 0.5256], ["H", "2a", 0.1027, 0.0515, 0.4876], ["H", "2a", 0.109, 0.0921, 0.9919], ["H", "2a", 0.1366, 0.7691, 0.3131], ["H", "2a", 0.1624, 0.1854, 0.9039], ["H", "2a", 0.2299, 0.9006, 0.3666], ["H", "2a", 0.3576, 0.3245, 0.4816], ["H", "2a", 0.3638, 0.1254, 0.6513], ["H", "2a", 0.3821, 0.0422, 0.0359], ["H", "2a", 0.4294, 0.7207, 0.9072], ["H", "2a", 0.4303, 0.0999, 0.5341], ["H", "2a", 0.4318, 0.238, 0.9403], ["H", "2a", 0.4707, 0.4161, 0.5646], ["Zn", "2a", 0.4673, 0.8908, 0.6563], ["Mo", "2a", 0.0569, 0.8877, 0.6912], ["Mo", "2a", 0.1132, 0.3302, 0.1133], ["C", "2a", 0.0084, 0.4059, 0.632], ["C", "2a", 0.1322, 0.3074, 0.6161], ["C", "2a", 0.1525, 0.8385, 0.3853], ["C", "2a", 0.3455, 0.1248, 0.0675], ["C", "2a", 0.3694, 0.1129, 0.2269], ["C", "2a", 0.4534, 0.2342, 0.0447], ["O", "2a", 0.001, 0.3999, 0.9591], ["O", "2a", 0.1332, 0.291, 0.4868], ["O", "2a", 0.2167, 0.9785, 0.7842], ["O", "2a", 0.2203, 0.2469, 0.7194], ["O", "2a", 0.2865, 0.1931, 0.2743], ["O", "2a", 0.3954, 0.0747, 0.5994], ["O", "2a", 0.453, 0.3521, 0.5093], ["O", "2a", 0.469, 0.0347, 0.2999], ["S", "2a", 0.0781, 0.7022, 0.8278], ["S", "2a", 0.1616, 0.5004, 0.2753], ["S", "2a", 0.2298, 0.7662, 0.5656], ["S", "2a", 0.3932, 0.3896, 0.1027]]}}, "values": {"formation_energy_eV_per_atom": -0.756, "energy_above_hull_meV_per_atom": 136, "cohesive_energy_eV_per_atom": 4.47, "band_gap_eV": 2.72, "gap_is_direct": true, "least_direct_gap_eV": 2.72, "density_g_per_cm3": 2.53, "volume_Å3_per_atom": 11.14, "magnetic_order": "none", "covalent_groups_of_non_metals_per_formula_unit": {"C3H5NO2S": 2, "H2O": 2}, "dimensions_of_bonding": 1, "is_polar": true, "nearest_neighbours_Å": {"H–O": 0.97, "N–H": 1.02, "H–C": 1.09, "C–O": 1.24, "Mo–O": 1.69, "C–S": 1.84, "Zn–O": 2.01, "Mo–S": 2.32}, "neighbours": {"N1 and N2": "2 H at 1.02 Å (106 to 108° apart), 1 C at 1.47 Å and 1 Mo at 2.25 to 2.27 Å (C–N–Mo 108 to 109°)", "H1, H5, H7, H10, H11 and H13": "1 C at 1.09 Å", "H2": "1 N at 1.02 Å, facing 1 S at 2.39 Å (N–H···S 160°)", "H3": "1 N at 1.02 Å, facing 1 O at 2.26 Å (N–H···O 143°)", "H4 and H6": "1 N at 1.02 Å, facing 1 O at 2.04 to 2.19 Å (N–H···O 159 to 162°)", "H8 and H9": "1 O at 0.98 to 0.99 Å, facing 1 O at 1.79 to 1.81 Å (O–H···O 162 to 168°)", "H12": "1 O at 0.97 Å, facing 1 O at 2.32 Å (O–H···O 132°)", "H14": "1 O at 0.99 Å, facing 1 O at 1.60 Å (O–H···O 176°)", "Zn": "2 O at 2.01 and 2.03 Å (97° apart) and 2 S at 2.28 and 2.34 Å [ZnO₂S₂, with angles of 92 to 130°]", "Mo1 and Mo2": "2 O (1 at 1.69 and 1 at 2.23 to 2.31 Å), 1 N at 2.25 to 2.27 Å, 3 S at 2.32 to 2.57 Å and 1 Mo at 2.82 Å [MoO₂NS₃ octahedron, uneven bonds, angles 70 to 105°]", "C1 and C4": "1 H at 1.09 Å, 1 N at 1.47 Å and 2 C at 1.52 to 1.53 Å", "C2 and C5": "2 O at 1.24 to 1.28 Å (123 to 126° apart) and 1 C at 1.52 Å", "C3 and C6": "2 H at 1.09 Å (108 to 109° apart), 1 C at 1.52 to 1.53 Å and 1 S at 1.84 Å (C–C–S 110°)", "O1 and O3": "1 Mo at 1.69 Å", "O2 and O5": "1 C at 1.28 Å and 1 Mo at 2.23 to 2.31 Å (C–O–Mo 118 to 120°)", "O4 and O8": "1 C at 1.24 Å", "O6 and O7": "2 H at 0.97 to 0.99 Å (107 to 108° apart) and 1 Zn at 2.01 to 2.03 Å", "S1 and S2": "2 Mo at 2.32 to 2.33 Å (75° apart)", "S3 and S4": "1 C at 1.84 Å, 1 Zn at 2.28 to 2.34 Å and 1 Mo at 2.54 to 2.57 Å"}, "shortest_distances_of_other_pairs_Å": {"Zn–Mo": 3.64}, "lowest_mixture_of_other_formulas": [{"formula": "NH4HCO3", "space_group": "Pccn", "share_of_atoms": 0.36, "formation_energy_eV_per_atom": -0.965, "structure_is_from": "the Materials Project"}, {"formula": "H2O", "space_group": "R-3", "share_of_atoms": 0.189, "formation_energy_eV_per_atom": -1.067, "structure_is_from": "the Materials Project"}, {"formula": "(NH4)2MoO4", "space_group": "P2_1/c", "share_of_atoms": 0.135, "formation_energy_eV_per_atom": -1.036, "structure_is_from": "the Materials Project"}, {"formula": "C", "share_of_atoms": 0.126}, {"formula": "MoS2", "space_group": "P6_3/mmc", "share_of_atoms": 0.122, "formation_energy_eV_per_atom": -0.991, "structure_is_from": "the Materials Project"}, {"formula": "ZnS", "space_group": "F-43m", "share_of_atoms": 0.054, "formation_energy_eV_per_atom": -0.973, "structure_is_from": "the Materials Project"}, {"formula": "MoO2", "space_group": "P2_1/c", "share_of_atoms": 0.013, "formation_energy_eV_per_atom": -2.156, "structure_is_from": "the Materials Project"}], "energy_above_that_mixture_meV_per_atom": 136}, "measured": ["Measured at 93 K: a = 8.688 Å, b = 10.353 Å, c = 9.869 Å and β = 108.20° (Shibahara et al., Acta Crystallographica E, 2008; COD 2218268). The relaxed volume is 2.3% smaller. In the measured cell, the relaxed fractional coordinates put every atom but H within 0.06 Å of its measured place, and every H within 0.28 Å. A measured place of H is often rough, above all where it was found with X-rays, which hardly see H and put it too near the atom that it is bonded to.", "Measured: volume 11.39 Å³/atom (93 K, diffraction)."], "notes_on_the_results": {"notes": ["DFT reaches this structure both by itself and after a learned potential has taken the relaxation's first steps. No distortion of lower symmetry was looked for, except any that an order of spins or orbitals brings, so the crystal may be unstable against one.", "Through its 2 O and 2 S, Zn shares corners with 2 Mo. Through its 1 N, 2 O and 3 S, each Mo shares an edge with 1 Mo, and a corner with 1 Zn. That count leaves out C.", "The strongest bonds, judged by their lengths, form chains, and the shortest contact between those is H–O at 1.60 Å. Between atoms other than H it is O–O at 2.59 Å.", "The formation energy is relative to N₂ molecules, H₂ molecules, hcp Zn, bcc Mo, graphite, O₂ molecules and orthorhombic S₈.", "No moments survive from a start with parallel spins.", "The band gap is direct, at the zone-boundary point k = (0, 0, 0.5). Here k is in the reciprocal axes of the conventional cell."]}, "run_times": {"relaxation_and_ground_state": ["The learned potential PET-MAD, first guess at the structure, which DFT may not use (74 atoms): 64 s on 4 vCPUs (AMD EPYC).", "r²SCAN+rVV10 single point, 2 runs (74 atoms, 16 k-points, spin-polarised): 26 s each on 16 vCPUs (AMD EPYC).", "r²SCAN+rVV10 relaxation, 3 runs (74 atoms): from 35 s (8 k-points, 11 steps) to 73 s (16 k-points, 14 steps) on 16 vCPUs (AMD EPYC), summing to 2.4 min.", "r²SCAN+rVV10 single point with band energies, 2 runs (74 atoms, 16 k-points): 39 s (bands at 27 k-points) and 54 s (bands at 64 k-points) on 16 vCPUs (AMD EPYC).", "Together these used 82 vCPU-minutes."]}}